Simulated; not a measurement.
{"title": "A matched pair for the selective deposition of HfO₂: HfCp₂Me₂, with hexyne as the inhibitor, on Ru(0001) and on HfO₂", "precursor": "HfCp₂Me₂ [bis(cyclopentadienyl)dimethylhafnium]", "inhibitor": "hexyne [3-hexyne]", "co-reactant": "H₂O [water]", "series": ["Selective deposition: each precursor, after hexyne [3-hexyne], on two surfaces. The first is bare Ru(0001), and the second is amorphous HfO₂ with 6.7 OH per nm²", "Selective deposition: HfCp₂Me₂ [bis(cyclopentadienyl)dimethylhafnium], after each inhibitor, on two surfaces. The first is bare Ru(0001), and the second is amorphous HfO₂ with 6.7 OH per nm²"], "method": "Plane-wave PAW DFT, on periodic slabs. Learned potentials quenched any glass and proposed the poses and paths, and r²SCAN+rVV10 refined the lowest, so it gives the structures, bond lengths and charges. The other functionals' energies are single points on those structures, with hybrids only where the slab has a gap. A lower pose or path may exist, and only a few sorts of first reaction were searched. On a layer those were up to three sorts at what is left of the surface, and one attack on the inhibitor.", "known_errors": "Such calculations failed our test of whether they predict a measured selectivity. A kinetic rule, which we fixed beforehand, turned their energies into a call of growth on one surface, on the other, or with no selectivity. It was right for 22 of 50 published cases (44%), where always saying “no selectivity” is right for 25. Of the 25 selective cases it got 6 and had 3 backwards, and it called 9 of the other 25 selective. Where all the functionals agreed it was right for 19 of 38. On 24 further cases it got 11, as does that same guess. This tests the slabs, the energies and that rule together, and says nothing of any one energy's accuracy. The simpler comparisons of rates that are given here weren't tested themselves, and neither they nor the methods' agreement should be read as a forecast of whether or where a film grows. Each surface is one small, ideal patch, which is taken to stay as it is. A rate is that of the most reactive site that was found, however scarce, so a face with few such sites can seem as reactive as one with many. Steps, grain boundaries, dirt, later reactions, the precursor's decomposition in the gas and the growth of nuclei are left out, so a ratio of first steps' rates isn't a film's selectivity. This method's transition states missed our check against measurements: r²SCAN+rVV10 put 18 of 19, mostly of small molecules on silicon and metals, lower against the gas than experiments do, and was off by 0.38 eV on average (76% of their mean size, or 3.7 decades in a rate at 250 °C), and rev-vdW-DF2 by 0.30 eV (59%). A second check judged r²SCAN+rVV10's mean errors by pass marks that we fixed beforehand. Its measurements are mostly of small molecules, and its desorptions mostly of weakly bound ones, near 200 K. The 55 free-energy barriers to desorption from metals were 22% off, mostly too high, which passes, but is no better than guessing one value for all (rev-vdW-DF2 was 30% off, mostly too low, and misses). Without Au and Ag r²SCAN+rVV10's error is 32%, which would miss. The 31 on bare oxides and graphite were 18% off, which passes (rev-vdW-DF2 was 29% off, and misses). The 20 prefactors of desorption were 1.5 decades off, mostly too high, which only just passes, but is no better than guessing one value for all. The 16 free-energy barriers to a first reaction on metals were 26% off, mostly too low, which misses (rev-vdW-DF2 was 26% off, mostly too low, and misses). The 14 free-energy barriers to a layer's decomposition on metals were 51% off, mostly too high, which misses, and is no better than guessing one value for all (rev-vdW-DF2 was 50% off, and misses). The worst was four times too high, in a perfect layer that left its fragments no free site, and 3 more layers gave no value. The 10 chances that a precursor reacts at a collision were 4.2 decades off, too high in 8, which misses, and is no better than guessing one value for all (rev-vdW-DF2 was 4.0 decades off, too high in 8, and misses). About half of those references are our estimates from the dose that saturates a face, whereas the calculation is for its best site. The 12 chances that H₂ or CH₄ reacts at a collision with a metal were 1.6 decades off, too high in 12, which passes (rev-vdW-DF2 was 1.0 decades off, too high in 10, and passes). The 43 full layers' densities were 27% off, which misses. On metals the outcome was right for 42 of 43 molecules that react on heating, and 18 of 27 that leave whole, which misses. Another 5 of its slowest cases hadn't ended. No rate was checked for a precursor of Mo, Ru or Hf, on a native oxide, or for any precursor on a layer.", "definitions": "Energies are electronic ones, in eV, with no zero-point term. A binding energy, a top and a reaction energy count from the surface and the molecule apart, and are negative where they lie lower. A reaction's top is its highest saddle, or what stands in for one, and its products may lie higher still. Its barrier is that top above the whole molecule's bound state, as it's given. No barrier was searched between that state and the gas or a path's start, so the desorption barrier is taken as the binding's size. A reaction's values are those of the site where its path was followed, and its product may lie lower at another. A table of the fastest reaction's rates takes each method's own fastest at each temperature. But on a layer each reaction's way in from the gas was followed too, and gives the top where it's the harder step. A layer's loss counts from the intact layer, with any co-reactant apart. It's that of one of the better-held molecules, so a weaker one may go sooner, and the last ones later. A method that has no value for it is given r²SCAN+rVV10's in the fates. Those and the uptakes are a freshly dosed layer's, before any co-reactant. A star marks what is bound to the surface, and ·H a molecule or ligand that has taken up a hydrogen.", "rates": {"about": "Rates are by transition-state theory, from each named method's energies on r²SCAN+rVV10's structures, with a value for each temperature. The spread is the range of the methods' logarithms. rev-vdW-DF2 and optB88-vdW are close kin, so their agreement shows little. Gases are ideal, with their translation, rigid rotation, symmetry number and spin. Calculated vibrations are r²SCAN+rVV10's harmonic ones, of the whole molecule and of the surface's light atoms that it engages. A small imaginary one counts as real, and any under 50 cm⁻¹ is raised to that. Estimated vibrations come from a rule of ours, which turns a gas's rigid motions into soft vibrations and is fitted to calculated ones, so their prefactors are only typical ones. On 919 calculated states, most of them outside that fit, it misses the free energy's thermal part by 12% on average (about 13-fold in a rate at 280 °C), and by far more with bulky ligands, so it's shifted to match a like calculated state where there is one. For a bulky precursor that is bonded or reacting on an insulator's layer, that shift instead comes from fits of ours to how tightly its structure is held, made on about 4,000 calculated states. With each face left out in turn, they miss those states' thermal part by 5% on average (about threefold in a rate at 250 °C). They're less sure in the most crowded states, and at a top that is no saddle. On a conductor's layer the same fits are used, and are less sure, since they were made on insulators. They're corrected there by half of their mean miss on the clean face, for that precursor or else for others. Every site is taken to cover 0.2 nm², to match the calculated one, to ignore its neighbours and to trap each molecule that strikes it while it's empty. Desorption follows from that by detailed balance. “At once” marks a constant over kT/h, about 10¹³ s⁻¹, where this theory fails and no spread is given. A reaction's rate is how fast an unreacted site is converted for good, if that were its only reaction. A product can fall back until its by-product leaves, or until a further step uses it up, which is assumed to take a second. Only the time that a site spends unreacted is counted, so a rate can exceed that step's. A layer's group that leaves as a molecule counts as lost only once it's in the gas. An H atom that splits off an arriving molecule on a metal is assumed not to return. The rate includes the wait for a molecule, so it can't exceed the collisions, and methods that all reach that limit may still differ on the barrier. Tunnelling, other conformers and a weakly bound molecule's free gliding are left out, so the spread isn't the whole error. These are single steps on an ideal face, and not rates of growth.", "celsius": [150, 250, 350], "pressures_Pa": {"precursor": 10, "inhibitor": 100, "co-reactant": 100}}, "surfaces": {"Ru(0001)": {"is": "bare Ru(0001)", "work_function_eV": {"r²SCAN+rVV10": 5.15}}, "HfO₂": {"is": "amorphous HfO₂ with 6.7 OH per nm²", "note": "This is one patch of 1.2 nm² of one glass, whose sites differ from each other and from other patches'.", "slab's_band_edges_from_the_vacuum_eV": {"r²SCAN+rVV10": {"highest_filled": -5.69, "lowest_empty": -1.4}, "HSE06-D3(BJ)": {"highest_filled": -6.39, "lowest_empty": -1.07}}}}, "inhibitor_on_the_clean_surfaces": {"Ru(0001)": {"whole_molecule": {"its_most_stretched_bond": "C–C, by 18%", "bader_charge_of_the_bound_molecule_e": -0.62, "binding_energy_eV": {"r²SCAN+rVV10": -3.57, "rev-vdW-DF2": -3.21, "optB88-vdW": -3.04, "spread": "0.53 eV (15%)"}, "vibrations": "calculated", "desorption": {"log10_prefactor_per_second_at_250_C": 18.8, "log10_rate_constant_per_second": {"r²SCAN+rVV10": [-23.7, -15.5, -10.0], "rev-vdW-DF2": [-19.3, -12.0, -7.1], "optB88-vdW": [-17.3, -10.4, -5.7], "spread": [6.4, 5.1, 4.3]}}}, "fastest_reaction_by_r²SCAN+rVV10_at_250_C": {"equation": "hexyne → C₆H₉* + H*, by C–H scission", "doubts": ["Some of these results are doubtful; see the notes after them."], "sort": "scission of one of its C–H bonds", "lengths_at_its_top_Å": {"C–H, parting": 1.59}, "bader_charge_of_the_gas's_atoms_at_its_end_e": -0.98, "barrier_eV": {"r²SCAN+rVV10": 0.36, "rev-vdW-DF2": 0.35, "optB88-vdW": 0.42, "spread": "0.07 eV (19%)"}, "top_eV": {"r²SCAN+rVV10": -3.21, "rev-vdW-DF2": -2.86, "optB88-vdW": -2.62, "spread": "0.59 eV (18%)"}, "reaction_energy_eV": {"r²SCAN+rVV10": -3.83, "rev-vdW-DF2": -3.44, "optB88-vdW": -3.21, "spread": "0.62 eV (16%)"}, "vibrations": "calculated", "log10_prefactor_per_second_at_250_C": 13.2, "notes_on_the_results": {"doubts": ["By r²SCAN+rVV10 at 250 °C its H could return within a second, so its rate holds only if that H is carried off.", "Its reaction energy is that of a lower form of the product, to which no way was calculated."]}}, "log10_rate_of_the_fastest_reaction_per_site_per_second": {"r²SCAN+rVV10": [5.5, 5.4, 5.4], "rev-vdW-DF2": [5.5, 5.4, 5.4], "optB88-vdW": [5.5, 5.4, 5.4], "spread": [0.0, 0.0, 0.0]}}, "HfO₂": {"cell": "1.19 nm², 105 atoms before the gas, 1×1 k-points and 540 eV", "whole_molecule": {"shortest_distances_Å": {"its C to the face's Hf": 2.91}, "bader_charge_of_the_bound_molecule_e": 0.02, "binding_energy_eV": {"r²SCAN+rVV10": -0.95, "rev-vdW-DF2": -0.77, "optB88-vdW": -1.01, "HSE06-D3(BJ)": -1.05, "ωB97M-V": -1.04, "spread": "0.28 eV (29%)"}, "vibrations": "calculated", "desorption": {"log10_prefactor_per_second_at_250_C": 17.0, "log10_rate_constant_per_second": {"r²SCAN+rVV10": [6.9, 8.8, 10.1], "rev-vdW-DF2": [9.0, 10.6, 11.6], "optB88-vdW": [6.2, 8.3, 9.6], "HSE06-D3(BJ)": [5.7, 7.9, 9.3], "ωB97M-V": [5.9, 8.0, 9.4], "spread": [3.3, 2.7, 2.3]}}}, "fastest_reaction_by_r²SCAN+rVV10_at_250_C": {"equation": "O–H* + hexyne → O–(hexyne·H)*", "doubts": ["Some of these results are doubtful; see the notes after them."], "sort": "addition of the face's O–H across its C≡C bond", "lengths_at_its_top_Å": {"O–H, parting": 0.99, "O–H, forming": 1.73, "O–C, forming": 2.08}, "bader_charge_of_the_gas's_atoms_at_its_end_e": 0.55, "barrier_eV": {"r²SCAN+rVV10": 1.72, "rev-vdW-DF2": 1.65, "optB88-vdW": 1.7, "HSE06-D3(BJ)": 1.89, "ωB97M-V": 1.97, "spread": "0.32 eV (19%)"}, "top_eV": {"r²SCAN+rVV10": 0.77, "rev-vdW-DF2": 0.88, "optB88-vdW": 0.69, "HSE06-D3(BJ)": 0.84, "ωB97M-V": 0.93, "spread": "0.24 eV (31%)"}, "reaction_energy_eV": {"r²SCAN+rVV10": -1.93, "rev-vdW-DF2": -1.78, "optB88-vdW": -1.92, "HSE06-D3(BJ)": -2.05, "ωB97M-V": -1.83, "spread": "0.27 eV (14%)"}, "vibrations": "calculated", "log10_prefactor_per_second_at_250_C": 10.8, "notes_on_the_results": {"doubts": ["Its top is that of an earlier step, on the one way that DFT traced back from its path's start, and another way might be lower."]}}, "log10_rate_of_the_fastest_reaction_per_site_per_second": {"r²SCAN+rVV10": [-10.8, -8.9, -7.6], "rev-vdW-DF2": [-12.0, -9.9, -8.5], "optB88-vdW": [-9.8, -8.1, -6.9], "HSE06-D3(BJ)": [-11.8, -9.6, -8.2], "ωB97M-V": [-12.8, -10.4, -8.9], "spread": [3.0, 2.3, 2.0]}}}, "inhibitor_layers": {"Ru(0001)": {"form": "a layer of C₆H₉ from hexyne, held by C–Ru bonds (hexyne → C₆H₉* + ½ H₂)", "molecules_in_the_cell": 5, "molecules_per_nm2": 3.2, "height_Å": 4.8, "bonds_to_the_face": {"C–Ru": {"for_each_molecule": 6.4, "mean_Å": 2.18}}, "share_of_the_face_hidden_from_above": 0.94, "widest_opening_from_above_Å": 0.9, "widest_opening_with_one_missing_Å": 1.8, "energy_of_adding_the_first_eV": {"r²SCAN+rVV10": -3.16, "rev-vdW-DF2": -2.88, "optB88-vdW": -2.71, "spread": "0.45 eV (14%)"}, "loss_by_H₂O": {"equation": "C₆H₉* + H₂O → hexyne + OH*", "doubts": ["Some of these results are doubtful; see the notes after them."], "top_eV": {"rev-vdW-DF2": 0.64, "optB88-vdW": 0.65}, "note": "In r²SCAN+rVV10 its top is crossed far faster than this, and the rate is set by the escape of what leaves.", "reaction_energy_with_the_by_product_adsorbed_eV": {"rev-vdW-DF2": -0.41, "optB88-vdW": -0.51}, "reaction_energy_with_the_by_product_in_the_gas_eV": {"r²SCAN+rVV10": 2.18, "rev-vdW-DF2": 2.01, "optB88-vdW": 1.82, "spread": "0.36 eV (17%)"}, "the_same_with_the_product_settled_to_a_lower_form_which_the_rates_do_not_use_eV": {"r²SCAN+rVV10": 1.91, "rev-vdW-DF2": 1.73, "optB88-vdW": 1.55, "spread": "0.36 eV (19%)"}, "vibrations": "calculated", "notes_on_the_results": {"doubts": ["A stretch of its way has no located saddle, and a higher one may lie there.", "The layer is crowded, in that its weakest molecule gains 1.7 eV less than a lone one in r²SCAN+rVV10. Any one molecule's loss can relieve that, so a fast loss may only thin the layer."]}}}, "HfO₂": {"no_layer": "No layer was built, since by r²SCAN+rVV10 the whole molecule leaves within a second even at 100 °C, and no reaction that was found would leave a lasting product within an hour at 1 kPa and up to 400 °C."}}, "precursor_on_a_full_layer": {"Ru(0001)": {"cell": "1.57 nm², with 175 atoms in the slab and its layer, 2×2 k-points and a cutoff of 510 eV", "not_searched": ["No attack on the inhibitor was searched, since none of the usual sorts suits it and this precursor.", "The clean face's reaction HfCp₂Me₂ → Hf(C₅H₅)₂Me* + Me* wasn't searched here."], "whole_molecule": {"shortest_distances_Å": {"its H to an inhibitor's H": 2.2}, "height_of_its_Hf_above_the_undisturbed_layer's_highest_heavy_atom_Å": 3.4, "bader_charge_of_the_bound_molecule_e": 0.0, "binding_energy_eV": {"r²SCAN+rVV10": -0.68, "rev-vdW-DF2": -0.58, "optB88-vdW": -0.82, "spread": "0.24 eV (35%)"}, "vibrations": "estimated", "desorption": {"log10_prefactor_per_second_at_250_C": 17.8, "log10_rate_constant_per_second": {"r²SCAN+rVV10": [11.0, 12.3, "at once"], "rev-vdW-DF2": [12.2, "at once", "at once"], "optB88-vdW": [9.4, 11.0, 12.1], "spread": [2.8, null, null]}}}, "fastest_reaction_by_r²SCAN+rVV10_at_250_C": {"equation": "HfCp₂Me₂ → C₁₂H₁₅Hf* + H*, by C–H scission", "doubts": ["Some of these results are doubtful; see the notes after them."], "sort": "scission of one of its C–H bonds", "lengths_at_its_top_Å": {"C–H, parting": 1.49}, "barrier_eV": {"r²SCAN+rVV10": 2.8, "rev-vdW-DF2": 2.92, "optB88-vdW": 2.96, "spread": "0.16 eV (6%)"}, "reaction_energy_eV": {"r²SCAN+rVV10": 1.16, "rev-vdW-DF2": 1.44, "optB88-vdW": 1.27, "spread": "0.28 eV (24%)"}, "vibrations": "estimated", "log10_prefactor_per_second_at_250_C": 12.1, "notes_on_the_results": {"doubts": ["By r²SCAN+rVV10 at 250 °C its H could return within a second, so its rate holds only if that H is carried off.", "The search moved inhibitors by up to 2.2 Å across the face, and the energies include that. No barrier to those moves was calculated, so the layer may block more than this shows."]}}, "log10_rate_of_the_fastest_reaction_per_site_per_second": {"r²SCAN+rVV10": [-25.9, -21.3, -18.2], "rev-vdW-DF2": [-28.5, -23.5, -20.0], "optB88-vdW": [-26.2, -21.6, -18.4], "spread": [2.6, 2.2, 1.8]}}}, "precursor_on_a_layer_with_one_molecule_missing": {"Ru(0001)": {"cell": "1.57 nm², with 160 atoms in the slab and its layer, 2×2 k-points and a cutoff of 510 eV", "not_searched": ["No attack on the inhibitor was searched, since none of the usual sorts suits it and this precursor.", "The clean face's reaction HfCp₂Me₂ → Hf(C₅H₅)₂Me* + Me* wasn't searched here.", "The products of scission of its Hf–C₅H₅ bond didn't keep their bonds as DFT relaxed them."], "whole_molecule": {"shortest_distances_Å": {"its Hf to an inhibitor's H": 3.41}, "height_of_its_Hf_above_the_undisturbed_layer's_highest_heavy_atom_Å": 3.2, "bader_charge_of_the_bound_molecule_e": 0.0, "binding_energy_eV": {"r²SCAN+rVV10": -0.6, "rev-vdW-DF2": -0.51, "optB88-vdW": -0.73, "spread": "0.22 eV (37%)"}, "vibrations": "estimated", "desorption": {"log10_rate_constant_per_second": {"r²SCAN+rVV10": [11.9, "at once", "at once"], "rev-vdW-DF2": ["at once", "at once", "at once"], "optB88-vdW": [10.4, 11.9, 12.8]}}}, "fastest_reaction_by_r²SCAN+rVV10_at_250_C": {"equation": "HfCp₂Me₂ → C₁₂H₁₅Hf* + H*, by C–H scission", "doubts": ["Some of these results are doubtful; see the notes after them."], "sort": "scission of one of its C–H bonds", "lengths_at_its_top_Å": {"C–H, parting": 1.59}, "barrier_eV": {"r²SCAN+rVV10": 1.7, "rev-vdW-DF2": 1.91, "optB88-vdW": 1.99, "spread": "0.29 eV (17%)"}, "top_eV": {"r²SCAN+rVV10": 1.1, "rev-vdW-DF2": 1.4, "optB88-vdW": 1.26, "spread": "0.30 eV (27%)"}, "reaction_energy_eV": {"r²SCAN+rVV10": 0.59, "rev-vdW-DF2": 0.92, "optB88-vdW": 0.8, "spread": "0.33 eV (56%)"}, "vibrations": "estimated", "log10_prefactor_per_second_at_250_C": 11.6, "notes_on_the_results": {"doubts": ["By r²SCAN+rVV10 at 250 °C its H could return within a second, so its rate holds only if that H is carried off."]}}, "log10_rate_of_the_fastest_reaction_per_site_per_second": {"r²SCAN+rVV10": [-14.3, -12.0, -10.4], "rev-vdW-DF2": [-17.8, -14.9, -12.9], "optB88-vdW": [-16.2, -13.6, -11.8], "spread": [3.5, 2.9, 2.5]}}}, "comparison": {"about": "These are calculated steps on ideal slabs, and no forecast of whether or where a film grows, even where the methods agree. A rule that we built on such steps called 22 of 50 published cases of selective deposition rightly (44%), where always saying “no selectivity” gets 25. What follows comes from the same states as the rates above. The precursor's uptake is how often an empty site gains it for at least a second. Where the bound molecule stays that long, every collision is assumed to count, less any that a calculated saddle before that state turns back. Otherwise it's the collisions times the chance of its likeliest reaction that leaves its central atom there. It has a range where a product can fall back or carry that atom off, or where the whole molecule, if it ignored its neighbours, would fill most sites but leaves within a second, as the further step that uses that state up takes a second or no time. Where r²SCAN+rVV10 has a by-product leave within that second, its calculated exit is the further step, and gives no range. By our own criterion the inhibitor stays where a lone molecule takes the layer's form within 100 s at 100 Pa, and then can't return to the gas within a second. A form that loses an H to a metal, or an acidic one to a bare metallic nitride's N or a metal's adsorbed O (whose hop to the metal is assumed), stays instead unless it's over 0.2 eV uphill in free energy, with that H adsorbed or gone as H₂ at 0.1 Pa, and always where we lack the H's energy. The layer is then taken to be complete, unless heat removes one of its molecules, or takes one over the top of a scission on a metal (other than a β hydrogen's), within a second, which may only thin it, and the precursor then has no rate. Nor has it where a form that wouldn't last crosses such a top, or loses one of two fragments other than H, sooner than it returns to the gas. Otherwise, where no form stays the surface is taken to be clean, though a few molecules may still break there, and where only another form does, whose layer wasn't calculated, the precursor has no rate. A layer is full by our own cut-off on what a further molecule gains, and a missing molecule's site is as it was before the inhibitor came. Further bonds, cross-links and reactions of a molecule's leftover ligands are left out, and only a few sorts of loss were searched. A form that has given off a by-product is assumed not to return, though on a hydroxylated oxide it might, by taking a neighbouring OH's proton.", "the_inhibitor's_fate": {"Ru(0001)": {"note": "These leave out its decomposition, which has no calculated rate.", "r²SCAN+rVV10": ["stays unless it decomposes", "stays unless it decomposes", "stays unless it decomposes"], "rev-vdW-DF2": ["stays unless it decomposes", "stays unless it decomposes", "stays unless it decomposes"], "optB88-vdW": ["stays unless it decomposes", "stays unless it decomposes", "stays unless it decomposes"]}, "HfO₂": {"r²SCAN+rVV10": ["reacts too slowly to stay", "reacts too slowly to stay", "reacts too slowly to stay"], "rev-vdW-DF2": ["reacts too slowly to stay", "reacts too slowly to stay", "reacts too slowly to stay"], "optB88-vdW": ["reacts too slowly to stay", "reacts too slowly to stay", "reacts too slowly to stay"], "HSE06-D3(BJ)": ["reacts too slowly to stay", "reacts too slowly to stay", "reacts too slowly to stay"], "ωB97M-V": ["reacts too slowly to stay", "reacts too slowly to stay", "reacts too slowly to stay"]}}, "log10_of_the_precursor's_uptake_on_Ru(0001)_over_that_on_HfO₂": {"without the inhibitor": {"r²SCAN+rVV10": [1.8, 2.7, 3.3], "rev-vdW-DF2": [3.8, 4.3, 4.7], "optB88-vdW": ["0.0 to 1.5", 2.5, 3.1], "spread": [3.8, 1.8, 1.6]}}, "at_250_C": {"the inhibitor": "By r²SCAN+rVV10, on Ru(0001) the inhibitor stays unless it decomposes, and on HfO₂ it reacts too slowly to stay. On Ru(0001) one more molecule would still lower the free energy, by about 0.1 eV, so a real layer may be denser, and may block better. On Ru(0001) no rate is given for the layer's loss by heat.", "without the inhibitor": "By r²SCAN+rVV10, on Ru(0001) the precursor binds by 2.0 eV and stays, and is assumed to be taken up at every collision, which is an upper limit, as any barrier on its way in is left out. On HfO₂ the precursor is taken up by reacting (O–H* + HfCp₂Me₂ → O–Hf(C₅H₅)₂Me* + CH₄), at about 10^1 s⁻¹. Its calculated uptake is at least tenfold faster on Ru(0001) by all 3 methods. It's over 1 s⁻¹ on both by r²SCAN+rVV10 and optB88-vdW."}}, "run_times": {"about": "Measured hours of all the calculations that this pair draws on, most of which other records share. A card is a GPU.", "programs": ["dft", "dft", "PET-MAD-S 1.6.0", "simple-dftd3 1.7"], "r²SCAN+rVV10": {"core_hours": 1546.34, "card_hours": 0.21}, "rev-vdW-DF2": {"core_hours": 153.67}, "optB88-vdW": {"core_hours": 154.91}, "HSE06-D3(BJ)": {"core_hours": 4.74, "card_hours": 0.12}, "ωB97M-V": {"core_hours": 13.42, "card_hours": 0.28}, "searches, and other runs": {"core_hours": 509.98, "card_hours": 0.25}}}